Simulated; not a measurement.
{"formula": "Hf2Ag", "space_group": "I4/mmm", "property": "dilute substitutional solute", "of": {"solute": "Cu"}, "method": {"name": "r²SCAN supercell, relaxed in a fixed cell and corrected for its strain", "program": "dft", "known_error": "In pure non-magnetic metals, plain r²SCAN missed 22 measured heats of solution by 0.13 eV on average and up to 0.5, 32 changes of volume by 0.6 Å³ and up to 3.8, with transition metals' the worst, and 18 bindings with a vacancy by 0.07 eV and up to 0.2, and all three heats at saturation were 0.3 to 0.7 eV too high; no compound was checked."}, "notes": ["One atom of Cu took the place of one of Ag or Hf in a supercell of 54 atoms that repeats every 9.6 Å, and the atoms were relaxed in the fixed cell. Each of two unlike sites was calculated.", "The values leave out spin–orbit coupling."], "structure": {"cell": {"a": 3.206, "c": 11.943}, "sites": [["Hf", "4e", 0, 0, 0.3353], ["Ag", "2a", 0, 0, 0]], "relaxed_in": "r²SCAN", "starting_structure": "a calculated one from the Materials Project"}, "values": {"replaces": "Ag", "heat_of_solution_from_its_element_eV": -0.26, "chemical_potential_of_the_replaced_atom_for_that_heat_from_its_element_eV": -0.32, "heat_of_solution_at_saturation_eV": 0.2, "change_of_volume_Å3_per_solute_atom": -5.2}, "ground_state": {"method": "r²SCAN", "program": "dft", "energy_above_hull_meV_per_atom": 0, "magnetic_order": "none"}, "notes_on_the_results": {"notes": ["Its heat of solution on Ag is −0.26 eV, counted from fcc Cu (space group Fm-3m), so dissolving it gives off heat. That is for the growth of the host that favours the solute most, with a chemical potential, counted from the element at 0 K, of −0.32 eV for Ag, in equilibrium with elemental Hf. The heat would be 1.40 eV on Hf, in the growth that favours each. So those differences needn't be site preferences. The Cu prefers the site of Ag to that of Hf by 1.76 eV where the host is grown poorest in Ag, and the site of Ag to that of Hf by 1.47 eV where it is poorest in Hf. At saturation the heat on Ag is 0.20 eV, with chemical potentials, counted from the elements at 0 K, of −0.27 eV for Cu and −0.12 eV for Ag, in equilibrium with solid Hf₂Cu from the Materials Project. The higher the heat at saturation, the less dissolves.", "With the Cu on Ag, relaxing moves the nearest atoms: 8 Hf by 0.04 Å inwards; 4 Ag by 0.01 Å outwards. The Cu stays on the site, and as nearest neighbours has 8 Hf at 2.96 Å and 4 Ag at 3.21 Å. By the cell's stress and the host's bulk modulus, each atom of Cu would shrink the crystal by 5.2 Å³, or 25% of a mean atom's volume. The Cu has next to no moment.", "On Hf the Cu would change the volume by −9.5 Å³, and has 8 Hf at 2.86 to 3.19 Å and 4 Ag at 3.03 Å.", "No site between the atoms was calculated. Each cell was relaxed again after the Cu had been pushed 0.3 Å off its place, so that no symmetry could hold it. That gained no more than 0.02 eV. A lower form may still have been missed. Zero-point motion and the entropy of vibrations are left out."]}, "run_times": {"this_property": ["Choice of a supercell: 3 s on 16 vCPUs (AMD EPYC).", "r²SCAN single point, 3 runs (3 atoms, 2,700 k-points): 12 to 16 s each on 4 vCPUs, summing to 41 s.", "r²SCAN single point, 4 runs (54 atoms): from 44 s (3×3×3 k-mesh, spin-polarised) to 2.2 min (150 k-points) on 16 vCPUs (AMD EPYC), summing to 6.5 min.", "r²SCAN relaxation in a fixed cell, 6 runs (54 atoms, 3×3×3 k-mesh): from 31 s (4 steps) to 4.8 min (5 steps) on 16 vCPUs (AMD EPYC), summing to 11 min.", "Together these used 4.8 vCPU-hours.", "Its runs, timed or not, include those on the perfect crystal, but not any shared ones behind its elements' energies and its competing phases."]}}